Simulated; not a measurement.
{"formula": "LiGaO2", "space_group": "Pna2_1", "property": "the gap and the moments in HISS, a hybrid with two range separations", "method": {"name": "a middle-range hybrid, starting from the crystal as relaxed in r²SCAN", "program": "dft", "run_in": "HISS", "in_general": "HISS has exact exchange only at middle range (Lucero et al., 2012). Spin–orbit coupling and zero-point motion are left out. Allowing for those, in our tests it usually beat HSE06 in main-group semiconductors above 1.5 eV (tetrahedral ones mostly within 0.3), copper and silver halides, and wide-gap ionic crystals, though there it stays too narrow. Narrower gaps were too wide, and transition-metal oxides' by up to 3 eV. The DFT code gives the levels and the moments, and our own scripts find the band edges among them.", "caveats": ["The authors of HISS fitted its three parameters partly to the band gaps of a small set of solids, and this crystal may have been among them."]}, "notes": ["The DFT code calculated the crystal as relaxed in r²SCAN, with no atom moved, in HISS, which has exact exchange only at middle range, on PBE: at most 36%, where two electrons are 0.8 Å apart, and none where they meet or are far apart."], "values": {"band_gap_by_HISS_in_eV": 6.07, "excess_of_the_least_direct_gap_over_the_band_gap_by_HISS_in_eV": 0}, "structure": {"cell": {"a": 5.394, "b": 6.35, "c": 5.007}, "sites": [["Li", "4a", 0.0821, 0.1243, 0], ["Ga", "4a", 0.0828, 0.6261, -0.0042], ["O", "4a", 0.07, 0.6133, 0.6258], ["O", "4a", 0.0911, 0.1374, 0.6053]], "relaxed_in": "r²SCAN", "starting_structure": "a measured one from the Crystallography Open Database"}, "notes_on_the_results": {"notes": ["Band gap (HISS): 6.07 eV, direct, at Γ. r²SCAN's own gap is 3.97 eV, and direct."]}, "run_times": {"this_calculation": ["HISS single point with band energies (16 atoms, 36 k-points, bands at 4 k-points): 29 s on 16 vCPUs (AMD EPYC)."]}}